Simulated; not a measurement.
{"formula": "WAs2", "space_group": "C2/m", "property": "surface energy and work function", "of": {"face": "(1 0 -1)", "termination": "As, with As at 0.64 Å and W at 1.10 Å beneath it as cut"}, "method": {"name": "r²SCAN on a slab", "program": "dft", "known_error": "In our r²SCAN tests, work functions were 0.2 eV too low on average and up to 0.7 (37 faces of 16 crystals), and five elements' mean surface energies within 21% of measurement; compounds' are untested."}, "notes": ["The surface stress is rough: in our test on one face of a metal, it went from 0.8 to 1.9 N/m with the mesh and the thickness.", "The cut breaks 14.0 W–As (2.58 to 2.71 Å) and 7.0 As–As (2.75 Å) bonds per nm², besides 7.0 As–As (2.96 Å) contacts, for the two new faces together.", "The slab is bare and stoichiometric. A learned potential (PET-OMat) chose its cut and starting positions, from which r²SCAN relaxed it. A reconstruction may have been missed, and no other thickness was tried.", "The values leave out spin–orbit coupling."], "caution": "The crystal's structure or ground state is in some doubt; see the notes after the results.", "structure": {"cell": {"a": 9.071, "b": 3.35, "c": 7.711, "beta": 119.38}, "sites": [["W", "4i", 0.1528, 0, 0.2014], ["As", "4i", 0.1454, 0, 0.5321], ["As", "4i", 0.4037, 0, 0.1072]], "relaxed_in": "r²SCAN", "starting_structure": "a calculated one from the Materials Project", "slab": {"atoms": 24, "thickness_A": 14.3, "surface_cell": {"a": 3.35, "b": 8.55, "gamma": 90.0}}}, "values": {"surface_energy_J_per_m2": 0.88, "work_function_eV": 5.09, "tensile_surface_stress_averaged_over_directions_N_per_m": 2.4, "outer_atoms_move_out_from_slab_middle_A": {"As": -0.1}}, "ground_state": {"method": "r²SCAN", "program": "dft", "energy_above_hull_meV_per_atom": 17, "magnetic_order": "none"}, "notes_on_the_results": {"notes": ["The remaining notes are on the crystal's structure and ground state.", "Learned potentials relaxed some other structures of this formula and put them higher, and DFT didn't calculate them, so one may still be lower."]}, "run_times": {"this_property": ["The learned potential PET-OMat, first guess at the structure, which DFT may not use (6 atoms): 11 s on 4 vCPUs (Intel Xeon).", "The learned potential PET-OMat, screening and relaxations of candidate slabs, 3 runs (at most 112 atoms): from 25 s (1 face) to 2.2 min (13 faces) on 16 vCPUs (AMD EPYC), summing to 3.0 min.", "r²SCAN relaxation in a fixed cell, 3 runs (cell with vacuum, 6 steps): from 21 s (12 atoms, 121 k-points) to 45 s (18 atoms, 66 k-points) on 16 vCPUs (AMD EPYC), summing to 1.7 min.", "r²SCAN single point, 6 runs: from 18 s (12 atoms, 289 k-points, cell with vacuum) to 36 s (18 atoms, 136 k-points, cell with vacuum) on 16 vCPUs (AMD EPYC), summing to 2.8 min.", "Together these used 2.0 vCPU-hours.", "These runs were for 3 cuts of its faces together."]}}